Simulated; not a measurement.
{"formula": "BaCe2FeS5", "space_group": "I4/mcm", "property": "Bader charges", "method": {"name": "r²SCAN, with Bader's analysis of the density", "program": "our DFT code", "known_error": "In our tests on over 100 crystals, our DFT code's and VASP's mean charges of an element differed by 0.01 e in the median, and by about 0.3 e at most, in perchlorates, where our DFT code's match a calculation with all the electrons."}, "notes": ["A Bader charge is not an oxidation state: in a salt it's usually smaller, and in an alloy it also counts how the atoms share the space.", "Our own script averages the atoms' charges, and gives any maximum of the density on a bond between two like atoms of a non-metal or metalloid to those atoms.", "The remaining notes are on the crystal's structure and ground state.", "r²SCAN leaves the 4f electron of trivalent Ce at the Fermi level, which can make an insulator a metal. A partly filled 4f shell has several states in r²SCAN, and a calculation can end in one that is up to 0.1 eV per atom above the lowest.", "Beside the open 4f shell of trivalent Ce, Eu or Yb, the gap in r²SCAN usually opens at the 4f levels, and was 4 to 8 times too narrow in our tests on five oxides.", "r²SCAN can choose the wrong magnetic order, or give one to a crystal that really has none."], "caution": "The crystal's structure or ground state is in some doubt; see the notes after the results.", "structure": {"cell": {"a": 7.925, "c": 13.558}, "sites": [["Ba", "4a", 0, 0, 0.25], ["Ce", "8h", 0.1622, 0.6622, 0], ["Fe", "4b", 0, 0.5, 0.25], ["S", "4c", 0, 0, 0], ["S", "16l", 0.149, 0.649, 0.3638]], "relaxed_in": "r²SCAN", "starting_structure": "a calculated one from the Materials Project"}, "values": {"mean_charges_e": {"Ba": 1.53, "Ce": 1.85, "Fe": 1.03, "S": -1.25}, "mean_basin_volumes_Å3": {"Ba": 26.2, "Ce": 19.6, "Fe": 12.5, "S": 27.0}}, "ground_state": {"method": "r²SCAN", "program": "our DFT code", "energy_above_hull_meV_per_atom": 6, "magnetic_order": "ferromagnetic", "kind_of_order_is_decided_in_this_method": false}, "notes_on_the_results": {"notes": ["The remaining notes are on the crystal's structure and ground state.", "The magnetic order is undecided, since an order that lay near or below parallel spins in rougher runs has no final run on this structure.", "A distortion to a lower symmetry shifts atoms by up to 0.05 Å, which is averaged out in the structure that is given."]}, "run_times": {"this_property": ["Our DFT code, r²SCAN single point with Bader charges (18 atoms, 128 k-points, spin-polarised): 12 min on 16 vCPUs (AMD EPYC)."]}}